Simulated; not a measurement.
{"formula": "Ba2MnInTe5", "space_group": "Cmc2_1", "property": "electric field gradients and quadrupole couplings", "method": {"name": "r²SCAN+rVV10", "program": "dft", "known_error": "In our tests on 74 crystals, none a known magnet or with a U, 83 quadrupole couplings lay typically 10% from the measured ones, but small ones can be far off, and in four salts with nearly degenerate d orbitals Fe's Mössbauer splittings were mostly 1.6 to 3 times too large."}, "notes": ["The gradients are for atoms at rest. Vzz is the tensor's principal value of largest size. A coupling is the size of eQVzz/h, for the isotope's tabulated quadrupole moment Q (Stone, IAEA, INDC(NDS)-0833, 2021). A site's number counts its element's sites in the structure's order.", "Spin–orbit coupling is left out, which can move the gradients at and beside In and Te. In our tests it moved some heavy elements' by next to nothing, and Bi's in Bi₂Se₃ by over half.", "The gradients are those of the magnetic state, whose order, uneven filling of the orbitals or slight distortion can give a site a gradient or an asymmetry that the structure's symmetry forbids. Where it makes a site's atoms differ, the largest is given. An NQR line leaves out the hyperfine field of that order, which would split it.", "The remaining notes are on the crystal's structure and ground state.", "r²SCAN+rVV10 can give a metal moments that are too large, or that the real one lacks, and can choose the wrong order."], "caution": "Some of these results are doubtful; see the notes after them.", "values": {"sites": {"Ba1": {"Vzz_1e21_V_per_m2": -7.3, "asymmetry": 0.56, "isotope": "137Ba", "quadrupole_coupling_size_MHz": 41.6, "highest_NQR_line_MHz": 21.9}, "Ba2": {"Vzz_1e21_V_per_m2": 4.38, "asymmetry": 0.45, "isotope": "137Ba", "quadrupole_coupling_size_MHz": 25.0, "highest_NQR_line_MHz": 12.9}, "Mn": {"Vzz_1e21_V_per_m2": 2.03, "asymmetry": 0.71, "isotope": "55Mn", "quadrupole_coupling_size_MHz": 16.2, "highest_NQR_line_MHz": 4.51}, "In": {"Vzz_1e21_V_per_m2": 8.71, "asymmetry": 0.37, "Vzz_axis": "towards a neighbouring Te", "isotope": "115In", "quadrupole_coupling_size_MHz": 163, "highest_NQR_line_MHz": 26.8}, "Te1": {"Vzz_1e21_V_per_m2": -36.3, "asymmetry": 0.55}, "Te2": {"Vzz_1e21_V_per_m2": -29.5, "asymmetry": 0.32}, "Te3": {"Vzz_1e21_V_per_m2": 6.73, "asymmetry": 0.77}, "Te4": {"Vzz_1e21_V_per_m2": 11.0, "asymmetry": 0.83}, "Te5": {"Vzz_1e21_V_per_m2": 36.0, "asymmetry": 0.14}}}, "structure": {"cell": {"a": 4.431, "b": 20.87, "c": 13.639}, "sites": [["Ba", "4a", 0, 0.1169, 0], ["Ba", "4a", 0, 0.1241, 0.3787], ["Mn", "4a", 0, 0.2294, 0.6587], ["In", "4a", 0, 0.4341, 0.2315], ["Te", "4a", 0, 0.043, 0.6144], ["Te", "4a", 0, 0.2833, 0.0286], ["Te", "4a", 0, 0.3006, 0.2881], ["Te", "4a", 0, 0.3584, 0.6867], ["Te", "4a", 0, 0.4957, 0.4085]], "relaxed_in": "r²SCAN+rVV10", "starting_structure": "a calculated one from the Alexandria database"}, "ground_state": {"method": "r²SCAN+rVV10", "program": "dft", "energy_above_hull_meV_per_atom": 71, "magnetic_order": "ferromagnetic"}, "notes_on_the_results": {"notes": ["By Löwdin's projections, In's p orbital along the axis of Vzz holds 0.56 electrons, and the two across it 0.62 each on average. These counts move charge from anions to cations, so they compare only between sites with like neighbours, and to about 0.03 electron. In our tests an imbalance of under 0.2 electron followed the gradient poorly.", "At Ba1, Ba2, Mn, Te1, Te2, Te3, Te4 and Te5, a coarser mesh of k-points may change the gradient by up to a quarter, or by 0.04 × 10²¹ V/m² where it is small.", "Where the asymmetry is near 1, Vzz's sign and axis say little."]}, "run_times": {"this_property": ["r²SCAN+rVV10 single point with electric field gradients, 2 runs (18 atoms, spin-polarised): 2.5 min (144 k-points) and 5.0 min (360 k-points) on 16 vCPUs (AMD EPYC).", "r²SCAN+rVV10 single point (18 atoms, 144 k-points, spin-polarised): 2.5 min on 16 vCPUs (AMD EPYC).", "Together these used 2.7 vCPU-hours."]}}